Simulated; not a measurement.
{"formula": "NaUSiO5", "space_group": "C2/c", "property": "Bader charges", "method": {"name": "r²SCAN+U (U = 1 eV on uranium), with Bader's analysis of the density", "program": "our DFT code", "known_error": "In our tests on over 100 crystals, our DFT code's and VASP's mean charges of an element differed by 0.01 e in the median, and by about 0.3 e at most, in perchlorates, where our DFT code's match a calculation with all the electrons."}, "notes": ["Sites are numbered by element in the order of the structure's list, and are given only where an element's atoms differ by 0.05 e or more.", "A Bader charge is not an oxidation state: in a salt it's usually smaller, and in an alloy it also counts how the atoms share the space.", "Our own script averages the atoms' charges, and gives any maximum of the density on a bond between two like atoms of a non-metal or metalloid to those atoms.", "The values leave out spin–orbit coupling.", "The remaining notes are on the crystal's structure and ground state.", "The ground state's moments on uranium are the spins alone, without the orbital moments that spin–orbit coupling brings. The real moments on uranium, and their order, may be quite different, or they may vanish.", "In our tests on UO₂, CeO₂ and CeF₃, the gap in r²SCAN+U was about 1 to 3 eV too narrow (against the measured gaps in Chen and Kaltsoyannis, J. Phys. Chem. C 126, 11426, 2022; Lukens et al., Chemical Science, 2023; and Itoh et al., Journal of Luminescence, 2009).", "With spin–orbit coupling a gap in r²SCAN+U is usually too narrow, so it needn't be nearer the real one than the gap without.", "r²SCAN+U can choose the wrong magnetic order, or give one to a crystal that really has none."], "values": {"mean_charges_e": {"Na": 0.9, "U": 2.94, "Si": 3.31, "O": -1.43}, "charges_of_unlike_sites_e": {"O1": -1.17, "O2": -1.5, "O3": -1.49}, "mean_basin_volumes_Å3": {"Na": 9.4, "U": 15.4, "Si": 2.9, "O": 17.0}}, "structure": {"cell": {"a": 7.063, "b": 9.021, "c": 7.793, "beta": 114.61}, "sites": [["Na", "4e", 0, 0.3386, 0.25], ["U", "4a", 0, 0, 0], ["Si", "4e", 0, 0.678, 0.25], ["O", "4e", 0, 0.0857, 0.25], ["O", "8f", 0.0968, 0.2165, 0.635], ["O", "8f", 0.1768, 0.4326, 0.8965]], "relaxed_in": "r²SCAN+U (U = 1 eV on uranium)", "starting_structure": "a calculated one from the Alexandria database"}, "ground_state": {"method": "r²SCAN+U", "program": "our DFT code", "energy_above_hull_meV_per_atom": 0, "magnetic_order": "antiferromagnetic"}, "run_times": {"this_property": ["Our DFT code, r²SCAN+U single point with Bader charges (16 atoms, 160 k-points, spin-polarised): 36 s on 16 vCPUs (AMD EPYC)."]}}